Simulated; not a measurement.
{"formula": "Pt3Ag2", "space_group": "Cm", "property": "plasma frequency and Fermi velocity", "method": {"name": "r²SCAN", "program": "The DFT code and BoltzTraP2 26.3.1", "known_error": "In our tests on 28 metals, its plasma frequencies missed the measured ones by 13% in the median and were mostly too high, most of all in the magnets Fe and FeSn, at 1.7 and 2.6 times the measured."}, "notes": ["BoltzTraP2 interpolated the bands from 1206 irreducible k-points. The sums over the Fermi surface are at 300 K, without spin–orbit coupling. The plasma frequency is Drude's, unscreened. All electrons are taken to have one mean free path λ, which isn't calculated. Correlations that make electrons heavier are left out."], "caution": "The crystal's structure or ground state is in some doubt; see the notes after the results.", "values": {"plasma_frequency_eV": 4.86, "rms_fermi_velocity_1e5_m_per_s": 4.02, "resistivity_times_mean_free_path_1e-16_ohm_m2": 10.1, "lowest_plasma_frequency_eV": 3.0, "highest_plasma_frequency_eV": 6.39, "resistivity_times_mean_free_path_along_best_axis_1e-16_ohm_m2": 6.0, "resistivity_times_mean_free_path_along_worst_axis_1e-16_ohm_m2": 20.0}, "structure": {"cell": {"a": 23.441, "b": 2.776, "c": 4.896, "beta": 93.83}, "sites": [["Pt", "2a", 0, 0, 0], ["Pt", "2a", 0.0997, 0, 0.7042], ["Pt", "2a", 0.2011, 0, 0.4084], ["Pt", "2a", 0.5026, 0, 0.5026], ["Pt", "2a", 0.6975, 0, 0.9002], ["Pt", "2a", 0.7984, 0, 0.6016], ["Ag", "2a", 0.2995, 0, 0.102], ["Ag", "2a", 0.3988, 0, 0.8014], ["Ag", "2a", 0.6009, 0, 0.2049], ["Ag", "2a", 0.9012, 0, 0.3066]], "relaxed_in": "r²SCAN", "starting_structure": "a calculated one from the Alexandria database"}, "ground_state": {"method": "r²SCAN", "program": "dft", "energy_above_hull_meV_per_atom": 46, "magnetic_order": "none"}, "notes_on_the_results": {"notes": ["The plasma frequency is 6.39 eV along b, 4.58 at 3° from c and 3.00 at 3° from the normal to the bc plane, with a root mean square of 4.86. On their own k-mesh, these sums have 0.88 states per eV and atom at the Fermi level.", "The resistivity times λ is 6.00 × 10⁻¹⁶ Ω m² along b, 12.4 at 2° from c and 20.0 at 2° from the normal to the bc plane, with a harmonic mean of 10.1.", "The remaining notes are on the crystal's structure and ground state.", "Another structure of this formula, one from Alexandria in space group R-3m, lies 24 meV per atom below the crystal."]}, "run_times": {"this_property": ["r²SCAN single point with band energies, 6 runs (10 atoms, 320 k-points): from 26 s (bands at 163 k-points) to 72 s (bands at 603 k-points) on 16 vCPUs, summing to 4.7 min.", "BoltzTraP2, band interpolation and Boltzmann transport, 3 runs (10 atoms, 14 bands): from 12 s (414 irreducible k-points) to 14 s (163 irreducible k-points) on 4 vCPUs (AMD EPYC), summing to 38 s.", "Together these used 78 vCPU-minutes."]}}